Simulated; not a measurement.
{"formula": "CeVO4", "space_group": "I4_1/amd", "property": "the elastic constants, and the bulk, shear and Young's moduli", "method": {"name": "small strains, starting from the crystal as relaxed in PBEsol", "program": "our DFT code", "run_in": "PBEsol", "as_run": ["Our DFT code strained the relaxed crystal, in PBEsol."], "in_general": "The cell is strained slightly along each independent direction, its atoms are relaxed, and the elastic constants are read from the stresses, in the ground state's own method and magnetic order. The moduli are Hill's means for a dense polycrystal at 0 K. They say how a perfect crystal gives at first, and nothing of when it yields or breaks. Our DFT code, VASP or ABINIT gives the forces and stresses, and our own scripts fit the constants to them. Outside our DFT code they also relax the atoms, and they correct VASP's stress for its cutoff.", "caveats": ["The ground state's runs didn't search the filling of the open d or f shell, so a state of lower energy, perhaps with a gap, may have been missed."]}, "notes": ["Our DFT code strained the relaxed crystal, in PBEsol."], "caution": "Some of these results are doubtful; see the notes after them.", "values": {"bulk_modulus_in_GPa": 122, "shear_modulus_in_GPa": 43, "Young's_modulus_in_GPa": 115}, "structure": {"origin_choice": 2, "cell": {"a": 7.265, "c": 6.395}, "sites": [["Ce", "4a", 0, 0.75, 0.125], ["V", "4b", 0, 0.25, 0.375], ["O", "16h", 0, 0.0677, 0.2024]], "relaxed_in": "PBEsol", "starting_structure": "a measured one from the Crystallography Open Database"}, "notes_on_the_results": {"notes": ["Elastic constants in GPa (atoms relaxed under strains of about 2%, x along a and y in the plane of a and b): C₁₁ = 216, C₁₂ = 37.3, C₁₃ = 80.0, C₃₃ = 301, C₄₄ = 39.4, C₆₆ = 12.1.", "A polycrystal, by Hill's mean: bulk modulus 122 GPa, shear modulus 43.0 GPa, Young's modulus 115 GPa, Poisson's ratio 0.34. The crystal is so anisotropic that the mean is only a rough guide, since Reuss's and Voigt's bounds put the shear modulus between 32.0 and 54.0 GPa."]}, "run_times": {"this_calculation": ["Our DFT code, PBEsol relaxation in a fixed cell for the elastic constants, 5 runs (12 atoms, 11×11×11 k-mesh, spin-polarised): from 45 s (2 steps) to 5.4 min (7 steps) on 16 vCPUs, summing to 12 min."]}}